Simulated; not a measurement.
{"formula": "CaLa5Te6", "space_group": "C2/m", "property": "orbital make-up of the electronic states", "method": {"name": "r²SCAN+rVV10, with Löwdin's projections of the states", "program": "our DFT code", "known_error": "In our tests on 61 crystals, our DFT code and VASP agreed within 0.05 eV on a centre and 1 point on a share nine times in ten, but another choice of orbitals often changes a share by 10 to 60% of itself, and typically moves a centre by 0.1 eV, or by 0.3 for an early metal's d and 0.7 for a metal's p."}, "notes": ["Our DFT code projects the states on free atoms' orbitals, made orthogonal by Löwdin's method, and our own script averages over energy, so counts and shares are approximate.", "A shell's centre is the mean energy of the middle 80% of its filled states, over all its element's atoms, and its marks are the means around their 10% and 90% points. Its count includes its share of the bonds, so a formally empty shell has one too.", "Energies are from the Fermi level, and states are counted down to −12 eV, or −17 for La 5d, Te 5s and Te 5p. A shell may have gaps between its marks, so its centre is a mean and needn't be a level. Weight in a distant band can pull a mark far out, and the centre too.", "Densities of states are of both spins, and are converged to about 5%, except beside narrow peaks and in dips. Those at the Fermi level are averaged over about 0.1 eV, so beside a steep edge they take in its tail.", "The rest of the states lies in shells that aren't named, such as most elements' outer s, or in no orbital, as between the atoms. Most metals' empty p shells aren't projected on, so their neighbours' counts and shares take in part of that weight.", "The empty d shell of Ca is projected on for the shares, and not for the counts.", "The d shells of Ca and La are wide enough to take in part of the neighbours' states, so their weight in the filled states and at the Fermi level can be too high.", "The f shell of La is empty in the free atom, so its count is mixed in from other states, and its weight in the filled states and at the Fermi level depends much on the projection.", "These states are calculated without spin–orbit coupling, which would split Te 5p."], "values": {"filled_shells": {"La 5d": {"electrons_per_atom": 2.2, "centre_eV": null, "lower_mark_eV": null, "upper_mark_eV": -0.3}, "La 4f": {"electrons_per_atom": 0.2, "centre_eV": -2.08, "lower_mark_eV": -4.2, "upper_mark_eV": -0.1}, "Te 5s": {"electrons_per_atom": 1.6, "centre_eV": -12.26, "lower_mark_eV": -12.5, "upper_mark_eV": -12.0}, "Te 5p": {"electrons_per_atom": 4.5, "centre_eV": -3.98, "lower_mark_eV": -4.9, "upper_mark_eV": -3.2}}, "states_at_the_fermi_level_per_eV_per_atom": 0.54, "mean_states_per_eV_per_atom_in_ranges_from_the_fermi_level": {"−1.5 to 0 eV": 0.28, "−0.3 to 0 eV": 0.5, "0 to 0.3 eV": 0.68, "0 to 1.5 eV": 3.0}, "shares_at_the_fermi_level_percent": {"La 5d": 69, "La 4f": 15, "Te 5p": 6, "Ca 3d": 4, "the rest": 6}, "states_at_the_fermi_level_per_eV_per_atom_of_its_element": {"Ca 3d": 0.23, "La 5d": 0.9, "La 4f": 0.2, "Te 5s": 0.003, "Te 5p": 0.061}}, "structure": {"cell": {"a": 7.899, "b": 13.649, "c": 7.884, "beta": 109.42}, "sites": [["Ca", "2a", 0, 0, 0], ["La", "2d", 0, 0.5, 0.5], ["La", "4g", 0, 0.3339, 0], ["La", "4h", 0, 0.1692, 0.5], ["Te", "4i", 0.2433, 0, 0.7531], ["Te", "8j", 0.2442, 0.1628, 0.2449]], "relaxed_in": "r²SCAN+rVV10", "starting_structure": "a calculated one from the Alexandria database"}, "ground_state": {"method": "r²SCAN+rVV10", "program": "our DFT code", "energy_above_hull_meV_per_atom": 17, "magnetic_order": "none"}, "notes_on_the_results": {"notes": ["Part of La 5d lies far down, among the s bands, which pull its lower mark down to −8.5 eV, and can pull its centre too, which comes out at −3.03 eV, so neither is given as a value.", "Within 1.5 eV of the Fermi level the density of states, per eV and atom and averaged over about 0.1 eV, is highest (10.98) at +1.45 eV. Unaveraged, it is under 0.002, as in a gap or a very light band, from about −2.57 to −1.47 eV."]}, "run_times": {"this_property": ["Our DFT code, r²SCAN+rVV10 single point with density of states, 2 runs (12 atoms, 180 k-points, 900-point k-mesh for the density of states): 70 to 90 s each on 16 vCPUs (AMD EPYC).", "Of these, the runs added for the analysis of the shells (methods run: r²SCAN+rVV10) used 19 vCPU-minutes.", "Of these, the runs added for the analysis of the Fermi level (methods run: r²SCAN+rVV10) used 24 vCPU-minutes.", "A calculation may also rest on runs that weren't added for it."]}}